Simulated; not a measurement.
{"formula": "Ca2Pt7InP3", "space_group": "I-4m2", "property": "Bader charges", "method": {"name": "r²SCAN, with Bader's analysis of the density", "program": "our DFT code", "known_error": "In our tests on over 100 crystals, our DFT code's and VASP's mean charges of an element differed by 0.01 e in the median, and by about 0.3 e at most, in perchlorates, where our DFT code's match a calculation with all the electrons."}, "notes": ["Sites are numbered by element in the order of the structure's list, and are given only where an element's atoms differ by 0.05 e or more.", "A Bader charge is not an oxidation state: in a salt it's usually smaller, and in an alloy it also counts how the atoms share the space.", "Our own script averages the atoms' charges, and gives any maximum of the density on a bond between two like atoms of a non-metal or metalloid to those atoms.", "Electrons between the atoms, as in an electride, count as an atom's unless the density has a maximum there.", "The values leave out spin–orbit coupling."], "structure": {"cell": {"a": 4.045, "c": 27.257}, "sites": [["Ca", "4e", 0, 0, 0.3322], ["Pt", "2a", 0, 0, 0], ["Pt", "4e", 0, 0, 0.2077], ["Pt", "4f", 0, 0.5, 0.0757], ["Pt", "4f", 0, 0.5, 0.5774], ["In", "2b", 0, 0, 0.5], ["P", "2c", 0, 0.5, 0.25], ["P", "4e", 0, 0, 0.1241]], "relaxed_in": "r²SCAN", "starting_structure": "a calculated one, made by putting other elements into a structure from the Materials Project or the Crystallography Open Database and relaxing it with the learned potential PET-OMat"}, "values": {"mean_charges_e": {"Ca": 1.45, "Pt": -0.53, "In": 1.1, "P": -0.09}, "charges_of_unlike_sites_e": {"Pt1": -0.52, "Pt2": -0.76, "Pt3": -0.41, "Pt4": -0.42, "P1": -0.27, "P2": -0.01}, "mean_basin_volumes_Å3": {"Ca": 12.2, "Pt": 20.1, "In": 13.5, "P": 14.8}}, "ground_state": {"method": "r²SCAN", "program": "our DFT code", "energy_above_hull_meV_per_atom": 0, "magnetic_order": "none"}, "run_times": {"this_property": ["Our DFT code, r²SCAN single point with Bader charges (13 atoms, 400 k-points): 48 s on 4 vCPUs (AMD EPYC)."]}}